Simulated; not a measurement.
{"formula": "Ag5AuF6", "space_group": "C2/m", "property": "Seebeck coefficient against doping and temperature", "of": {"carriers": "holes"}, "method": {"name": "Boltzmann equation at a constant relaxation time, on r²SCAN's bands with spin–orbit coupling", "program": "The DFT code and BoltzTraP2 26.3.1", "known_error": "In our tests on 18 doped crystals with gaps under 1 eV in r²SCAN, it missed 76 measured coefficients by 24 μV/K in the median, and nine in ten by under 100."}, "notes": ["BoltzTraP2 interpolated the bands from 281 k-points that symmetry leaves distinct, and misses further points near the edges by about 1 meV.", "Each mass is that of one parabolic band with as many holes and the same conductivity or Seebeck coefficient. Those are of the holes alone, and count the undoped crystal's own among them.", "The values without an axis are for grains of all orientations side by side. In so low a symmetry the axes are the conductivity's principal ones, which are found anew at each doping and temperature.", "While one sign of carrier conducts, the coefficient depends on how the relaxation time changes with energy, and not on its length. The second set of values has scattering in proportion to the density of states, which in doped crystals missed measurements by more, nearly always falling short, and sometimes had the wrong sign.", "Doping only moves the Fermi level in the static crystal's bands, which is crude at 10²¹ per cm³. Phonon drag and polarons are left out, and whether the crystal can be so doped or so heated isn't calculated.", "The remaining notes are on the crystal's structure and ground state.", "r²SCAN puts Cu's and Ag's filled d levels too high, so such a compound's gap is typically 1 to 2 eV too narrow, and can close."], "caution": "Some of these results are doubtful; see the notes after them.", "values": {"net_doping_per_cm3": [1e+18, 1e+19, 1e+20, 1e+21], "seebeck_coefficient_microvolt_per_K": {"300 K": [662, 464, 274, 121], "600 K": [452, 564, 371, 184], "900 K": [-225, 70, 400, 221]}, "seebeck_coefficient_with_scattering_by_density_of_states_microvolt_per_K": {"300 K": [568, 371, 181, 46], "600 K": [-184, 463, 292, 118], "900 K": [-439, -386, 257, 167]}, "seebeck_coefficient_by_axis_microvolt_per_K": {"best conducting": {"300 K": [638, 474, 282, 125], "600 K": [466, 571, 378, 189], "900 K": [-258, 61, 406, 224]}, "second": {"300 K": [671, 441, 249, 96], "600 K": [474, 538, 345, 159], "900 K": [-206, 88, 382, 203]}, "third": {"300 K": [727, 530, 340, 165], "600 K": [372, 601, 411, 214], "900 K": [-171, 67, 414, 239]}}, "conductivity_over_relaxation_time_1e18_per_ohm_m_s": {"300 K": [0.015, 0.15, 1.4, 11], "600 K": [0.013, 0.097, 0.95, 8.4], "900 K": [0.19, 0.17, 0.73, 6.6]}, "conductivity_over_relaxation_time_by_axis_1e18_per_ohm_m_s": {"best conducting": {"300 K": [0.02, 0.2, 1.9, 16], "600 K": [0.019, 0.14, 1.4, 12], "900 K": [0.29, 0.25, 1.1, 9.8]}, "second": {"300 K": [0.02, 0.2, 1.9, 12], "600 K": [0.014, 0.11, 1.0, 8.3], "900 K": [0.18, 0.16, 0.71, 6.1]}, "third": {"300 K": [0.0045, 0.045, 0.46, 5.1], "600 K": [0.007, 0.046, 0.46, 4.5], "900 K": [0.12, 0.1, 0.4, 3.8]}}, "undoped_seebeck_coefficient_microvolt_per_K": {"600 K": -268, "900 K": -252}, "undoped_seebeck_coefficient_with_scattering_by_density_of_states_microvolt_per_K": {"600 K": -593, "900 K": -439}, "undoped_seebeck_coefficient_by_axis_microvolt_per_K": {"best conducting": {"600 K": -327, "900 K": -284}, "second": {"600 K": -212, "900 K": -234}, "third": {"600 K": -208, "900 K": -198}}, "undoped_conductivity_over_relaxation_time_1e18_per_ohm_m_s": {"600 K": 0.012, "900 K": 0.2}, "undoped_conductivity_over_relaxation_time_by_axis_1e18_per_ohm_m_s": {"best conducting": {"600 K": 0.017, "900 K": 0.3}, "second": {"600 K": 0.011, "900 K": 0.18}, "third": {"600 K": 0.0065, "900 K": 0.12}}, "undoped_carriers_of_each_sign_per_cm3": {"600 K": 3.4e+17, "900 K": 6.2e+18}, "fermi_level_below_the_valence_band_top_eV": {"300 K": [-0.13, -0.07, -0.01, 0.07], "600 K": [-0.34, -0.22, -0.1, 0.03], "900 K": [-0.42, -0.37, -0.21, -0.02]}, "conductivity_mass_in_electron_masses": {"300 K": [1.9, 1.9, 2.0, 2.6], "600 K": [2.9, 2.9, 3.0, 3.4], "900 K": [3.9, 3.9, 3.9, 4.3]}, "seebeck_mass_in_electron_masses": {"300 K": [3.7, 3.7, 3.8, 4.5], "600 K": [4.1, 4.1, 4.2, 4.2], "900 K": [3.9, 3.9, 3.9, 3.8]}, "highest_power_factor_over_relaxation_time_1e10_W_per_m_K2_s": {"300 K": 16, "600 K": 28, "900 K": 32}, "doping_at_that_power_factor_per_cm3": {"300 K": 7e+20, "600 K": 1e+21, "900 K": 1e+21}, "seebeck_coefficient_at_that_power_factor_microvolt_per_K": {"300 K": 143, "600 K": 184, "900 K": 221}, "gap_of_these_bands_eV": 0.7}, "structure": {"cell": {"a": 6.181, "b": 10.077, "c": 5.788, "beta": 95.71}, "sites": [["Ag", "2a", 0, 0, 0], ["Ag", "4g", 0, 0.3627, 0], ["Ag", "4h", 0, 0.2139, 0.5], ["Au", "2d", 0, 0.5, 0.5], ["F", "4i", 0.2139, 0, 0.6352], ["F", "8j", 0.1969, 0.1761, 0.194]], "relaxed_in": "r²SCAN", "starting_structure": "a calculated one from the Alexandria database"}, "ground_state": {"method": "r²SCAN", "program": "dft", "energy_above_hull_meV_per_atom": 44, "magnetic_order": "none"}, "notes_on_the_results": {"notes": ["The undoped crystal's own electrons and holes change the coefficient by 10 μV/K or more up to 10¹⁸ per cm³ at 600 K and up to 10²⁰ at 900 K, and the second set's often at heavier doping and lower temperature too. Those values, of which some even have their sign reversed, hang on the gap, and on giving electrons and holes the same relaxation time. r²SCAN usually makes a gap too narrow. HSE06 gives these bands a gap of 1.76 eV.", "The bands have a gap of 0.70 eV, against a gap of 0.69 eV without spin–orbit coupling.", "Within 0.3 eV of their top, the valence bands have maxima at the zone-boundary point k = (0.5, 0.5, −0.5) (2 valleys) and at a point near k = (0.18, 0.99, 0.18) (2 valleys, 0.18 eV lower). Here k is in the reciprocal axes of the conventional cell. Valleys with a barrier of under 15 meV between them count as one.", "The undoped values hang on the gap, and the coefficient above all on the assumption that electrons and holes have the same relaxation time. At 300 K the gap is too wide for the sums to give them.", "The highest power factor is sought among the dopings of 10¹⁷ to 10²¹ per cm³ that give the coefficient the carriers' own sign, and leave the Fermi level within 0.5 eV of the gap. At 600 and 900 K it is still rising at one of those limits."]}, "run_times": {"this_property": ["r²SCAN+SOC single point with band energies, 2 runs (12 atoms, 5×5×5 k-mesh): 16 s (bands at 72 k-points) and 34 s (bands at 249 k-points) on 16 vCPUs (AMD EPYC).", "BoltzTraP2, band interpolation and Boltzmann transport (12 atoms, 9 bands, 281 irreducible k-points): 6 s on 4 vCPUs (AMD EPYC).", "BoltzTraP2, band interpolation and search for valleys (12 atoms, 9 bands, 281 irreducible k-points): 3 s on 4 vCPUs (AMD EPYC).", "Together these used 14 vCPU-minutes."]}}